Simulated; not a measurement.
{"about": "The threshold displacement energy is the least kinetic energy that one atom of a crystal has to be given for a defect to be left behind. It decides which ions and electrons damage the crystal in plasma etching, ion implantation and electron microscopy, and it depends strongly on the direction of the kick.", "case": "O, bonded to 2 Ga and 2 Zn, in InGaZnO4 (layered, Ga/Zn-ordered structure), kicked in one direction (about 3° off [1 0 0], 12° from pointing at a bonded neighbour)", "series": ["Displacing O, bonded to 2 Ga and 2 Zn, in InGaZnO4 (layered, Ga/Zn-ordered structure), as the kick's direction (indexed in axes of about 5.8, 3.3 and 8.6 Å) changes", "Displacing an atom Q, bonded to 2 X and 2 Z, in crystals AXZQ4 of the layered, Ga/Zn-ordered structure, with the kick's direction fixed (about 3° off [1 0 0], 12° from pointing at a bonded neighbour), as the crystal changes"], "method": "Born–Oppenheimer molecular dynamics in r²SCAN, in VASP (plane waves to 400 eV, the PAW files In_d_GW, Ga_d_GW, Zn_GW, O_GW_new, the Γ point alone, no spin, and Gaussian smearing of 0.1 eV), in a cell of 182 atoms at the lattice constants of r²SCAN. One atom of the relaxed crystal is given the kick, and our own velocity Verlet integrator moves the atoms on VASP's forces. Friction on the half of the atoms that lie farthest from the kick stands in for the rest of the crystal. A trajectory ends once every atom is back on a site of its own element, though not necessarily its first one, or once the damage has stopped changing. What is left is then relaxed, and counts as damage if an atom is still out of place and the cell lies over 0.5 eV above the perfect one. The kick is raised in strides of 20%, or more while no atom gets far, and the first stride that leaves damage is halved. Where an atom first went over 1.8 bonds and came back, at under two thirds of the threshold, the kicks 9.5% on either side are tried too. This ordered crystal stands in for the films in chips, which are mostly amorphous.", "limits": "The nuclei are classical and start at rest, with no thermal or zero-point motion, which would blur the threshold. The electrons stay in their lowest state without spin, so excited states and doping play no part. The cell as a whole is neutral, though a vacancy and an interstitial in it can take opposite charges. Damage counts as lasting if it's still there at the end, however small the barrier to its healing, so much of it may not survive at room temperature. A stronger kick doesn't always leave more damage, and a narrow window of damage can be missed between the kicks that were tried, or below them.", "tests_of_the_method": "The cell's size, the friction and the rules for ending a trajectory were tested without DFT, on 180 thresholds in eight classical models of Si, diamond, SiC, GaN, CdTe, quartz and MgO, against longer runs in cells of about 4,000 atoms with no friction, and with the damage relaxed in both. Of the thresholds for any damage, 60% were the same and 86% within 20%, but 8% differed by over a factor of 1.5, and those for a vacancy and an interstitial did about as well. In the same models a search in steps of 9.5% found a lower window of damage in a tenth of the cases, a median 30% lower. The PAW files' errors at short range are from two free atoms' energy in r²SCAN, in VASP at 400 eV, less that with all electrons, in PySCF. Of 24 relaxed vacancy–interstitial pairs that were drawn at random (in Al2O3, AlN, GaAs, Ge, MgO, Si3N4, SiC, SiGe, SiO2), and run for 0.5 ps at about 250 K, 24 lasted. ", "lab_check": "In oxides this method missed its check against measurements. It sets r²SCAN's least threshold for a vacancy and an interstitial, over 10 to 16 directions, against one study's least threshold for each atom, as measured by irradiation with electrons: Al in Al2O3, 16.4 against 18 eV (−9%, Radiation Effects 74, 181 (1983)); O in Al2O3, 21.6 against 76 eV (−72%, Radiation Effects 74, 181 (1983)); O in MgO, 19.7 against 49 eV (−60%, J. Chem. Phys. 90, 807 (1989)). Other measurements for O in Al2O3 run from 40 to 90 eV. The median error is 60%, against a pass mark of 25%. Of the 3 pairs whose measured values differ by a factor of 1.5 or more, 3 are in the right order, against a mark of 80%, and the error in their log ratios is 81% of those ratios' size, against a mark of 50%. That is 3 of the 6 atoms that were planned, and the rest were left out for their cost and their little use in chips. Our damage may be among any element and has to last only a picosecond or less, whereas a measurement is put down to one element, and sees only defects that last far longer. The cause of the miss isn't known. These lowest pairs were each run for 0.5 ps at about 280 K and at 890 K. That of O in Al2O3 healed in one of its two runs, but the next lowest, at 23.7 eV, lasted, as did the other two.", "crystal_in_r²SCAN": {"name": "InGaZnO4 (layered, Ga/Zn-ordered structure)", "axes_in_which_directions_are_indexed_Å": {"a": [5.763, 0.0, 0.001], "b": [0.0, 3.3, 0.0], "c": [0.002, 0.0, 8.599]}, "volume_per_atom_Å³": 11.68, "masses_Da": {"In": 114.82, "Ga": 69.72, "Zn": 65.38, "O": 16.0}, "shortest_distance_between_the_supercell's_images_Å": 13.2, "the_struck_atom's_bonds_Å": {"Ga": [1.88, 2.16], "Zn": [1.97, 1.98]}, "the_struck_atom's_Bader_charge": -1.29, "mean_Bader_charges": {"In": 1.94, "Ga": 1.92, "Zn": 1.32, "O": -1.29}}, "direction": {"name": "about 3° off [1 0 0], 12° from pointing at a bonded neighbour", "unit_vector": [0.999, -0.022, -0.047], "atoms_near_its_line": [{"element": "Ga", "ahead_Å": 1.84, "aside_Å": 0.39}, {"element": "O", "ahead_Å": 1.93, "aside_Å": 1.77}, {"element": "O", "ahead_Å": 2.72, "aside_Å": 1.73}, {"element": "O", "ahead_Å": 2.8, "aside_Å": 1.61}, {"element": "Zn", "ahead_Å": 4.69, "aside_Å": 1.86}, {"element": "Zn", "ahead_Å": 4.76, "aside_Å": 1.66}]}, "threshold_displacement_energy_in_r²SCAN": {"for_any_lasting_damage": {"eV": 44.8, "between_eV": [42.8, 46.9]}, "for_a_vacancy_and_an_interstitial": {"eV": 44.8, "between_eV": [42.8, 46.9]}, "about": "Each is the middle of the two kicks that it lies between. The second needs an empty site: one that is left over when as many sites as possible are each given an atom of their own, within 0.8 of their shortest bond, or 0.65 for an atom of another element that has a nearer site. The second is usually sought up to three times the first, or 153 eV. The first also counts switched bonds and swapped atoms, if they cost over 0.5 eV. Either counts damage among any of the crystal's elements, and not only the struck one."}, "kicks_tried_in_r²SCAN": [{"kick_eV": 11.9, "outcome": "no damage: the crystal healed", "farthest_move_of_the_struck_atom_Å": 1.85, "most_kinetic_energy_of_another_atom_eV": 4.8, "fs": 297, "steps": 103, "drift_in_energy_as_percent_of_the_kick": -3.8}, {"kick_eV": 14.3, "outcome": "no damage: the crystal healed", "farthest_move_of_the_struck_atom_Å": 1.99, "most_kinetic_energy_of_another_atom_eV": 5.8, "fs": 310, "steps": 113, "drift_in_energy_as_percent_of_the_kick": -4.0}, {"kick_eV": 17.2, "outcome": "no damage: the crystal healed", "farthest_move_of_the_struck_atom_Å": 2.11, "most_kinetic_energy_of_another_atom_eV": 7.1, "fs": 300, "steps": 114, "drift_in_energy_as_percent_of_the_kick": -4.3}, {"kick_eV": 20.6, "outcome": "no damage: the crystal healed", "farthest_move_of_the_struck_atom_Å": 2.2, "most_kinetic_energy_of_another_atom_eV": 8.6, "fs": 303, "steps": 122, "drift_in_energy_as_percent_of_the_kick": -3.4}, {"kick_eV": 24.8, "outcome": "no damage: the crystal healed", "farthest_move_of_the_struck_atom_Å": 2.31, "most_kinetic_energy_of_another_atom_eV": 10.5, "fs": 331, "steps": 141, "drift_in_energy_as_percent_of_the_kick": -3.7}, {"kick_eV": 29.7, "outcome": "no damage: the crystal healed", "farthest_move_of_the_struck_atom_Å": 2.47, "most_kinetic_energy_of_another_atom_eV": 12.7, "fs": 350, "steps": 151, "drift_in_energy_as_percent_of_the_kick": -3.8}, {"kick_eV": 35.7, "outcome": "no damage: the crystal healed", "farthest_move_of_the_struck_atom_Å": 2.9, "most_kinetic_energy_of_another_atom_eV": 15.3, "fs": 397, "steps": 156, "drift_in_energy_as_percent_of_the_kick": -3.6}, {"kick_eV": 42.8, "outcome": "no damage: the crystal healed", "farthest_move_of_the_struck_atom_Å": 3.12, "most_kinetic_energy_of_another_atom_eV": 18.5, "fs": 502, "steps": 189, "drift_in_energy_as_percent_of_the_kick": -4.6}, {"kick_eV": 46.9, "outcome": "counted as a vacancy and an interstitial: a chain of replacements ran 13.2 Å, right across the periodic cell, and its last atom filled the image of its own vacancy, which in a large crystal wouldn't be there", "farthest_move_of_the_struck_atom_Å": 2.08, "most_kinetic_energy_of_another_atom_eV": 20.3, "fs": 963, "steps": 324, "drift_in_energy_as_percent_of_the_kick": -6.8}, {"kick_eV": 51.4, "outcome": "damage (empty sites: 1 Ga and 1 O; atoms between sites or sharing one: 1 Ga and 1 In and 2 O)", "farthest_move_of_the_struck_atom_Å": 4.61, "most_kinetic_energy_of_another_atom_eV": 22.2, "stored_energy_eV": 10.41, "fs": 766, "steps": 269, "drift_in_energy_as_percent_of_the_kick": -5.8}], "course_of_the_weakest_damaging_kick_in_r²SCAN": {"kick_eV": 46.9, "columns": ["fs", "the struck atom's distance from its site, Å", "its kinetic energy, eV", "the cell's potential energy, eV"], "rows": [[2.84, 0.65, 34.67, 11.92], [3.82, 0.83, 20.1, 25.54]], "highest_potential_energy": {"eV": 34.89, "as_percent_of_the_kick": 74, "fs": 4.9, "the_struck_atom's_distance_from_its_site_Å": 0.95}, "most_kinetic_energy_of_another_atom": {"element": "Ga", "eV": 20.28, "fs": 9.0}, "closest_approaches_Å": {"Ga–Ga": 2.68, "Ga–In": 2.01, "Ga–O": 1.04, "Ga–Zn": 2.14, "In–In": 2.97, "In–O": 1.57, "In–Zn": 2.47, "O–O": 1.71, "O–Zn": 1.38, "Zn–Zn": 2.53}, "error_of_the_PAW_files_for_two_free_atoms_that_close_as_percent_of_the_kick": {"Ga–In": 0.1, "Ga–O": -0.6, "Ga–Zn": 0.1, "In–O": 0.1, "O–Zn": 0.8}}, "what_it_leaves_in_r²SCAN": {"kick_eV": 46.9, "outcome": "counted as a vacancy and an interstitial: a chain of replacements ran 13.2 Å, right across the periodic cell, and its last atom filled the image of its own vacancy, which in a large crystal wouldn't be there"}, "energies_by_method": {"about": "Single points in VASP, without spin, on the r²SCAN structures from the kick of 46.9 eV, each less the perfect cell's energy in the same method. They show how far the methods agree on the energies behind the threshold, and aren't thresholds themselves.", "potential_energy_of_its_highest_frame": {"r²SCAN": {"eV": 34.87}, "PBEsol": {"eV": 33.91, "percent_over_r²SCAN": -2.8}, "RPBE": {"eV": 34.53, "percent_over_r²SCAN": -1.0}, "HSE06": {"eV": 34.7, "percent_over_r²SCAN": -0.5}, "with_other_settings": {"r²SCAN on four k-points": {"eV": 34.86, "percent_over_r²SCAN": 0.0}, "r²SCAN at 900 eV, with the PAW files In_d_GW, Ga_d_GW, Zn_sv_GW, O_h_GW": {"eV": 36.65, "percent_over_r²SCAN": 5.1}}, "the_methods_agree_on_its_sign": true}}, "projectiles_from_r²SCAN's_threshold_for_any_damage": {"about": "The least energy with which each could hand a free atom of this element 44.8 eV, in one head-on collision. These aren't a real ion's thresholds: it loses energy on its way in and pushes on several atoms at once, but in a compound can hand on more by way of another element's atom.", "ions_eV": {"H": 201.0, "He": 70.0, "B": 46.5, "F": 45.1, "Ar": 54.9, "As": 77.2, "Xe": 116.0}, "electron_keV": 260.0}, "doubts": ["Some of these results are doubtful; see the notes after them."], "structures": {"about": "Lengths are in Å, positions are Cartesian, and atoms are counted from 0.", "primitive_cell": {"symbols": ["In", "In", "Ga", "Ga", "Zn", "Zn", "O", "O", "O", "O", "O", "O", "O", "O"], "cell": [[5.7629, 0.0, 0.0012], [0.0, 3.3002, 0.0], [-2.0026, 0.0, 8.5986]], "positions": [[1.8802, 1.6501, 4.2999], [4.7616, 0.0, 4.3005], [-0.0501, 1.6501, 7.3654], [3.8104, 1.6501, 1.2344], [2.8194, 0.0, 7.2937], [0.9409, 0.0, 1.3061], [1.958, 1.6501, 0.9223], [1.8024, 1.6501, 7.6775], [3.8109, 1.6501, 3.1772], [-0.0506, 1.6501, 5.4226], [4.7297, 0.0, 1.0303], [-0.9694, 0.0, 7.5695], [0.902, 0.0, 3.2909], [2.8583, 0.0, 5.3089]]}, "struck_atom_of_the_primitive_cell": 6, "supercell_in_primitive_vectors": [[-2, -1, -1], [1, -2, -1], [1, -3, 1]], "struck_atom_of_the_supercell": {"number": 6, "starts_at": [-1.802, -8.25, -7.673]}}, "notes_on_the_results": {"doubts": ["At 42.8 eV the total energy drifted by -2.0 eV, or 5% of the kick.", "At 46.9 eV the damage is inferred and wasn't seen, since its chain of replacements ran right across the periodic cell into the image of its own vacancy.", "At 46.9 eV the total energy drifted by -3.2 eV, or 7% of the kick.", "At 46.9 eV that chain is one of cations, and the vacancy that is inferred is one of Ga. Every O atom ends on its own site, and three cations are left on another element's site."]}, "run_times": ["r²SCAN relaxation of the crystal's own cell in VASP (14 atoms): 1,549 s on 16 vCPUs (Intel Xeon).", "r²SCAN relaxation in VASP (182 atoms): 1,929 s on 32 vCPUs (Intel Xeon).", "a leg of a r²SCAN trajectory in VASP, 45 runs (182 atoms): 825 to 7,630 s each on 32 vCPUs (AMD EPYC, Intel Xeon).", "r²SCAN relaxation after a trajectory, in VASP, 2 runs (182 atoms): 2,134 to 2,780 s each on 32 vCPUs (Intel Xeon).", "single points in VASP (r²SCAN, PBEsol, RPBE), 2 runs (182 atoms): 874 to 899 s each on 32 vCPUs (AMD EPYC, Intel Xeon).", "single point in VASP (r²SCAN), 4 runs (182 atoms): 2,546 to 3,394 s each on 32 vCPUs (AMD EPYC, Intel Xeon).", "single points in VASP (r²SCAN, HSE06), 2 runs (182 atoms): 7,036 to 8,723 s each on 32 vCPUs (Intel Xeon).", "r²SCAN single point in VASP, with Bader's charges by critic2 (182 atoms): 679 s on 32 vCPUs (Intel Xeon)."]}